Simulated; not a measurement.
{"formula": "La4Ge3S12", "space_group": "R3c", "property": "surface energy and band edges", "of": {"face": "(0 2 -2 1)", "terminations": ["Ge, with LaS at 0.17 Å beneath it as cut", "LaGe, with La at 0.14 Å beneath it as cut"]}, "method": {"name": "r²SCAN on a slab", "program": "dft"}, "notes": ["The slab's two sides differ, so its energy and stress are their means, and any pair of numbers is in the order of the terminations.", "The slab is bare and stoichiometric. A learned potential (PET-OMat) chose its cut.", "The remaining notes are on the crystal's structure and ground state.", "The gap in r²SCAN is typically 20 to 30% too narrow, by our tests."], "caution": "Some of these results are doubtful; see the notes after them.", "structure": {"cell": {"a": 19.599, "c": 8.142}, "sites": [["La", "6a", 0, 0, 0], ["La", "18b", 0.0032, 0.2311, 0.2056], ["Ge", "18b", 0.1462, 0.4667, 0.3222], ["S", "18b", 0.0633, 0.3946, 0.5182], ["S", "18b", 0.0857, 0.2011, 0.501], ["S", "18b", 0.1242, 0.0606, 0.7506], ["S", "18b", 0.1539, 0.3794, 0.1645]], "relaxed_in": "r²SCAN", "starting_structure": "a calculated one from the Materials Project", "slab": {"atoms": 114, "thickness_A": 17.6, "surface_cell": {"a": 12.55, "b": 12.55, "gamma": 102.7}}}, "values": {"mean_surface_energy_J_per_m2": null, "ionisation_energy_eV": null, "electron_affinity_eV": null}, "ground_state": {"method": "r²SCAN", "program": "dft", "energy_above_hull_meV_per_atom": 0, "magnetic_order": "none"}, "notes_on_the_results": {"notes": ["As cut, the slab has an electric field inside, from a polar cut or from charge that passes between its sides, and it wasn't relaxed. Another termination of this face needn't have one. Such a field tilts a slab's levels, and makes its energy depend on its thickness. So its figures are unreliable, and none is given as a value.", "The cut breaks 10.4 La–S (2.90 to 3.59 Å) and 2.0 Ge–S (2.20 to 2.21 Å) bonds per nm², besides 0.7 La–S (3.79 Å) contacts, for the two new faces together."], "on_the_method": {"known_error": "None applies, since it gives no value."}}, "run_times": {"this_property": ["The learned potential PET-OMat, first guess at the structure, which DFT may not use (38 atoms): 9 s on 4 vCPUs (AMD EPYC).", "The learned potential PET-OMat, screening and relaxations of candidate slabs, 6 runs: from 87 s (at most 128 atoms, 1 face) to 8.2 min (at most 128 atoms, 11 faces) on 16 vCPUs (AMD EPYC), summing to 22 min.", "r²SCAN relaxation in a fixed cell, 7 runs (cell with vacuum): from 40 s (76 atoms, 4 k-points, 5 steps) to 2.1 min (114 atoms, 4 k-points, 8 steps) on 16 vCPUs (AMD EPYC), summing to 9.5 min.", "r²SCAN single point, 30 runs: from 22 s (76 atoms, 4 k-points, cell with vacuum) to 8.1 min (114 atoms, 25 k-points, cell with vacuum) on 16 vCPUs (AMD EPYC), summing to 71 min.", "r²SCAN single point, 3 runs (38 atoms): from 44 s (16 k-points) to 58 s (18 k-points) on 4 vCPUs (AMD EPYC), summing to 2.6 min.", "r²SCAN single point (190 atoms, 15 k-points, cell with vacuum): 4.0 min on 32 vCPUs (AMD EPYC).", "r²SCAN single point with band energies, 4 runs: from 13 s (38 atoms, 3×3×3 k-mesh, bands at 1 k-point) to 5.1 min (114 atoms, 6 k-points, bands at 17 k-points, cell with vacuum) on 16 vCPUs (AMD EPYC), summing to 13 min.", "HSE06 single point with band energies (38 atoms, 3×3×3 k-mesh, bands at 2 k-points): 1.7 min on 32 vCPUs (AMD EPYC).", "HSE06 single point, 2 runs (76 atoms, cell with vacuum): 2.5 min (2 k-points) and 3.3 min (4 k-points) on 16 vCPUs (AMD EPYC).", "Together these used 36 vCPU-hours.", "These runs were for 10 cuts of its faces together."]}}